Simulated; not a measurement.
{"formula": "TiC", "space_group": "Fm-3m", "property": "the elastic constants, and the bulk, shear and Young's moduli, in a hybrid", "method": {"name": "small strains in a hybrid, starting from the crystal as relaxed in B3LYP", "program": "dft", "run_in": "B3LYP", "as_run": ["The DFT code strained the relaxed crystal in B3LYP. Its stresses are corrected for a coarse k-mesh by runs of r²SCAN. r²SCAN has next to no gap there, so that correction is rough. With unscreened exchange a metal's shear constants may be further off."], "in_general": "The crystal is strained slightly along each independent direction, in the hybrid that relaxed it and its own magnetic order. Each cell's atoms are relaxed on a coarse k-mesh, and r²SCAN's change of stress on a fine one corrects for that, except in a magnetic or correlated insulator, or where a strain nearly closes r²SCAN's gap. The moduli are Hill's means at 0 K. The DFT code relaxes the crystal and each strained cell's atoms, and gives the stresses. Our own scripts combine them and fit the constants.", "caveats": ["Those differ slightly, which adds to the error of any difference between the runs, and can by itself fail a check."]}, "caution": "Some of these results are doubtful; see the notes after them.", "structure": {"cell": {"a": 4.343}, "sites": [["Ti", "4a", 0, 0, 0], ["C", "4b", 0.5, 0.5, 0.5]], "relaxed_in": "B3LYP", "starting_structure": "a measured one from the Crystallography Open Database"}, "values": {"bulk_modulus_in_GPa": 259, "shear_modulus_in_GPa": 193, "Young's_modulus_in_GPa": 465}, "notes_on_the_results": {"notes": ["The DFT code strained the relaxed crystal in B3LYP. Its stresses are corrected for a coarse k-mesh by runs of r²SCAN. r²SCAN has next to no gap there, so that correction is rough. With unscreened exchange a metal's shear constants may be further off.", "Elastic constants in GPa (atoms relaxed under strains of about 2%): C₁₁ = 502, C₁₂ = 137, C₄₄ = 201.", "A polycrystal, by Hill's mean: bulk modulus 259 GPa, shear modulus 193 GPa, Young's modulus 465 GPa, Poisson's ratio 0.20.", "With 3,375 k-points on the coarse mesh in place of 2,197, the bulk and shear moduli are 259 and 192 GPa, and single strains' stiffnesses move by up to 1%.", "Held at the hybrid's lattice and not its own, and with its atoms relaxed, r²SCAN gives a bulk modulus of 253 GPa and a shear modulus of 188 GPa."], "on_the_method": {"caveats": ["With 3,375 k-points on the coarse mesh in place of 2,197, the bulk and shear moduli are 259 and 192 GPa, and single strains' stiffnesses move by up to 1%."]}}, "run_times": {"this_calculation": ["r²SCAN relaxation in a fixed cell for the elastic constants (2 atoms, 27×27×27 k-mesh, 1 step): 7 s on 4 vCPUs (AMD EPYC).", "r²SCAN relaxation in a fixed cell for the elastic constants, 2 runs (2 atoms, 27×27×27 k-mesh, 1 step): 6 to 30 s each on 16 vCPUs.", "B3LYP relaxation in a fixed cell for the elastic constants, 2 runs (2 atoms, 13×13×13 k-mesh, 1 step): 46 s to 3.3 min each on 16 vCPUs.", "r²SCAN single point for the elastic constants, 4 runs (2 atoms): from 5 s (13×13×13 k-mesh) to 6 s (15×15×15 k-mesh) on 4 vCPUs (AMD EPYC), summing to 22 s.", "r²SCAN single point for the elastic constants, 2 runs (2 atoms, 27×27×27 k-mesh): 11 to 12 s each on 4 vCPUs (AMD EPYC).", "B3LYP single point for the elastic constants, 2 runs (2 atoms, 15×15×15 k-mesh): 1.8 min each on 16 vCPUs (AMD EPYC).", "Together these used 2.3 vCPU-hours."]}}